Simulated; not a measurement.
{"formula": "NaLi2BP2O8", "space_group": "P-1", "property": "Seebeck coefficient against doping and temperature", "of": {"carriers": "electrons"}, "method": {"name": "Boltzmann equation at a constant relaxation time, on r²SCAN's bands with spin–orbit coupling", "program": "The DFT code and BoltzTraP2 26.3.1", "known_error": "In our only tests with gaps over 1 eV in r²SCAN, on three oxides and TiCoSb, whose gaps reach 2.2 eV, it fell short of all 14 measured coefficients, typically by a third."}, "notes": ["BoltzTraP2 interpolated the bands from 161 k-points that symmetry leaves distinct, and misses further points near the edges by about 1 meV.", "Each mass is that of one parabolic band with as many electrons and the same conductivity or Seebeck coefficient.", "The values without an axis are for grains of all orientations side by side. In so low a symmetry the axes are the conductivity's principal ones, which are found anew at each doping and temperature.", "While one sign of carrier conducts, the coefficient depends on how the relaxation time changes with energy, and not on its length. The second set of values has scattering in proportion to the density of states, which in doped crystals missed measurements by more, nearly always falling short, and sometimes had the wrong sign.", "The highest power factor is sought among the dopings of 10¹⁷ to 10²¹ per cm³ that give the coefficient the carriers' own sign, and leave the Fermi level within 0.5 eV of the gap.", "Doping only moves the Fermi level in the static crystal's bands, which is crude at 10²¹ per cm³. Phonon drag and polarons are left out, and whether the crystal can be so doped or so heated isn't calculated.", "The remaining notes are on the crystal's structure and ground state.", "The gap in r²SCAN is typically 20 to 30% too narrow, by our tests."], "caution": "Some of these results are doubtful; see the notes after them.", "structure": {"cell": {"a": 5.422, "b": 7.381, "c": 7.983, "alpha": 76.73, "beta": 70.82, "gamma": 87.43}, "sites": [["Na", "2i", 0.2458, 0.1185, 0.2435], ["Li", "2i", 0.1905, 0.4984, 0.3575], ["Li", "2i", 0.3563, 0.4683, 0.9038], ["B", "2i", 0.2489, 0.0469, 0.7339], ["P", "2i", 0.1224, 0.7731, 0.0465], ["P", "2i", 0.3543, 0.7502, 0.5542], ["O", "2i", 0.0034, 0.8622, 0.2163], ["O", "2i", 0.0867, 0.2865, 0.0161], ["O", "2i", 0.1437, 0.6243, 0.555], ["O", "2i", 0.2243, 0.9348, 0.6074], ["O", "2i", 0.3001, 0.6213, 0.0961], ["O", "2i", 0.3032, 0.9322, 0.8935], ["O", "2i", 0.4672, 0.1827, 0.649], ["O", "2i", 0.487, 0.3347, 0.3243]], "relaxed_in": "r²SCAN", "starting_structure": "a measured one from the Crystallography Open Database"}, "values": {"net_doping_per_cm3": [1e+18, 1e+19, 1e+20, 1e+21], "seebeck_coefficient_microvolt_per_K": {"300 K": [-422, -230, -78, null], "600 K": [-512, -316, -138, null], "900 K": [-565, -368, -182, null]}, "seebeck_coefficient_with_scattering_by_density_of_states_microvolt_per_K": {"300 K": [-372, -186, -52, null], "600 K": [-464, -270, -101, null], "900 K": [-516, -320, -139, null]}, "seebeck_coefficient_by_axis_microvolt_per_K": {"best conducting": {"300 K": [-422, -230, -78, null], "600 K": [-512, -316, -137, null], "900 K": [-565, -368, -181, null]}, "second": {"300 K": [-422, -230, -78, null], "600 K": [-513, -316, -138, null], "900 K": [-566, -369, -182, null]}, "third": {"300 K": [-422, -229, -77, null], "600 K": [-512, -316, -138, null], "900 K": [-565, -368, -181, null]}}, "conductivity_over_relaxation_time_1e18_per_ohm_m_s": {"300 K": [0.048, 0.48, 4.7, null], "600 K": [0.047, 0.47, 4.6, null], "900 K": [0.046, 0.46, 4.5, null]}, "conductivity_over_relaxation_time_by_axis_1e18_per_ohm_m_s": {"best conducting": {"300 K": [0.05, 0.5, 4.9, null], "600 K": [0.049, 0.49, 4.8, null], "900 K": [0.048, 0.48, 4.7, null]}, "second": {"300 K": [0.048, 0.48, 4.7, null], "600 K": [0.047, 0.47, 4.7, null], "900 K": [0.047, 0.46, 4.6, null]}, "third": {"300 K": [0.047, 0.47, 4.5, null], "600 K": [0.046, 0.45, 4.4, null], "900 K": [0.044, 0.44, 4.4, null]}}, "fermi_level_above_the_conduction_band_bottom_eV": {"300 K": [-0.06, 0.01, 0.13, null], "600 K": [-0.18, -0.05, 0.11, null], "900 K": [-0.32, -0.13, 0.08, null]}, "conductivity_mass_in_electron_masses": {"300 K": [0.58, 0.58, 0.6, null], "600 K": [0.59, 0.6, 0.61, null], "900 K": [0.61, 0.61, 0.62, null]}, "seebeck_mass_in_electron_masses": {"300 K": [0.57, 0.57, 0.58, null], "600 K": [0.58, 0.58, 0.58, null], "900 K": [0.58, 0.58, 0.59, null]}, "highest_power_factor_over_relaxation_time_1e10_W_per_m_K2_s": {"300 K": 3.2, "600 K": 8.8, "900 K": 16}, "doping_at_that_power_factor_per_cm3": {"300 K": 4e+19, "600 K": 1e+20, "900 K": 2e+20}, "seebeck_coefficient_at_that_power_factor_microvolt_per_K": {"300 K": -129, "600 K": -133, "900 K": -136}, "gap_of_these_bands_eV": 6.77}, "ground_state": {"method": "r²SCAN", "program": "dft", "energy_above_hull_meV_per_atom": 0, "magnetic_order": "none"}, "notes_on_the_results": {"notes": ["The bands have a gap of 6.77 eV, against a gap of 6.77 eV without spin–orbit coupling.", "Within 0.3 eV of their bottom, the conduction bands have minima at Γ (one valley).", "A null Seebeck coefficient at one doping is where the Fermi level would lie over 0.5 eV beyond the gap, which wasn't calculated."]}, "run_times": {"this_property": ["r²SCAN+SOC single point with band energies, 3 runs (28 atoms, 45 k-points): from 21 s (bands at 7 k-points) to 82 s (bands at 74 k-points) on 16 vCPUs (AMD EPYC), summing to 2.6 min.", "BoltzTraP2, band interpolation and Boltzmann transport (28 atoms, 13 bands, 161 irreducible k-points): 7 s on 4 vCPUs (Intel Xeon).", "BoltzTraP2, band interpolation and search for valleys (28 atoms, 13 bands, 161 irreducible k-points): 3 s on 4 vCPUs (Intel Xeon).", "Together these used 43 vCPU-minutes."]}}